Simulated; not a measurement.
{"formula": "Ca4MgS5", "space_group": "Immm", "property": "relaxed structure and formation energy", "method": {"name": "r²SCAN", "program": "dft", "known_error": "On compounds other than oxides and halides in our tests, it missed measured formation enthalpies by 0.06 eV per atom and volumes by 1.6% on average. Its competing phases and elements may have used any of our builds. Put on one zero, their energies agreed within 0.13 meV per atom in nine of ten, but about one magnetic run in fifty ended in another state."}, "notes": ["A learned potential took the relaxation's first steps, and DFT finished it. No distortion of lower symmetry was looked for, except any that an order of spins or orbitals brings, so the crystal may be unstable against one.", "The hull is built from a list of measured and predicted phases of these elements, in the same method. Most of those were relaxed by a learned potential and then loosely by DFT, which in a few left the potential's cell as it was.", "A label such as Ca1 counts that element's sites, in the structure's order.", "The formation energy is relative to fcc Ca, hcp Mg and orthorhombic S₈.", "Our list of phases has no other structure of this formula, so none was compared.", "The gap in r²SCAN is typically 20 to 30% too narrow, by our tests."], "structure": {"cell": {"a": 3.95, "b": 5.636, "c": 19.79}, "sites": [["Ca", "4i", 0, 0, 0.1969], ["Ca", "4i", 0, 0, 0.4019], ["Mg", "2a", 0, 0, 0], ["S", "2d", 0.5, 0, 0.5], ["S", "4j", 0.5, 0, 0.0919], ["S", "4j", 0.5, 0, 0.2992]], "relaxed_in": "r²SCAN", "before_relaxation": {"source": "a calculated one from the Alexandria database", "space_group": "Immm", "cell": {"a": 3.965, "b": 5.657, "c": 19.86}, "sites": [["Ca", "4i", 0, 0, 0.1969], ["Ca", "4i", 0, 0, 0.4019], ["Mg", "2a", 0, 0, 0], ["S", "2d", 0.5, 0, 0.5], ["S", "4j", 0.5, 0, 0.0918], ["S", "4j", 0.5, 0, 0.2991]]}}, "values": {"formation_energy_eV_per_atom": -2.276, "energy_above_hull_meV_per_atom": 28, "cohesive_energy_eV_per_atom": 4.76, "band_gap_eV": 2.92, "gap_is_direct": false, "least_direct_gap_eV": 3.16, "density_g_per_cm3": 2.6, "volume_Å3_per_atom": 22.03, "magnetic_order": "none", "dimensions_of_bonding": 3, "is_polar": false, "nearest_neighbours_Å": {"Mg–S": 2.68, "Ca–S": 2.77}, "neighbours": {"Ca1": "6 S (2 at 2.82, 2 at 2.83 and 2 at 2.87 Å) [CaS₆ octahedron]", "Ca2": "6 S (2 at 2.77, 2 at 2.82 and 2 at 2.83 Å) [CaS₆ octahedron]", "Mg": "6 S (4 at 2.68 and 2 at 2.82 Å) [MgS₆ octahedron, angles 85 to 95°]", "S1": "4 Ca at 2.77 Å and 2 Mg at 2.82 Å", "S2": "2 Mg at 2.68 Å and 4 Ca (2 at 2.82 and 2 at 2.87 Å)", "S3": "6 Ca (2 at 2.82 and 4 at 2.83 Å)"}, "shortest_distances_of_other_pairs_Å": {"Ca–Ca": 3.88, "Ca–Mg": 3.9, "Mg–Mg": 3.95}, "lowest_mixture_of_other_formulas": [{"formula": "CaS", "space_group": "Fm-3m", "share_of_atoms": 0.8, "formation_energy_eV_per_atom": -2.461, "structure_is_from": "the Materials Project"}, {"formula": "MgS", "space_group": "Fm-3m", "share_of_atoms": 0.2, "formation_energy_eV_per_atom": -1.677, "structure_is_from": "the Materials Project"}], "energy_above_that_mixture_meV_per_atom": 28}, "notes_on_the_results": {"notes": ["Through its 6 S, Ca1 shares edges with 11 Ca and 1 Mg, and corners with 4 Ca (Ca–S–Ca 177 to 180°) and 2 Mg. Through its 6 S, Ca2 shares edges with 8 Ca and 4 Mg, and corners with 6 Ca (Ca–S–Ca 175 to 180°). Through its 6 S, Mg shares edges with 10 Ca and 2 Mg, and corners with 4 Ca and 2 Mg (Mg–S–Mg 180°).", "The relaxed crystal is itself among the listed phases, one from Alexandria.", "No moments survive from a start with parallel spins.", "The band gap is indirect, from Γ to the zone-boundary point k = (0, 0, 1). The least direct gap lies at a point near k = (0, 0, 0.83). Here k is in the reciprocal axes of the conventional cell."]}, "run_times": {"relaxation_and_ground_state": ["The learned potential PET-MAD, first guess at the structure, which DFT may not use (10 atoms): 16 s on 4 vCPUs (Intel Xeon).", "r²SCAN single point, 2 runs (10 atoms): 13 s (40 k-points, spin-polarised) and 16 s (240 k-points) on 4 vCPUs (AMD EPYC).", "r²SCAN relaxation (10 atoms, 40 k-points, 4 steps): 10 s on 4 vCPUs (AMD EPYC).", "r²SCAN single point with band energies, 3 runs (10 atoms, 40 k-points): from 9 s (bands at 8 k-points) to 15 s (bands at 59 k-points) on 4 vCPUs (AMD EPYC), summing to 35 s.", "Together these used 6.0 vCPU-minutes."]}}